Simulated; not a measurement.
{"capacitor": "A film of wurtzite Al₀.₆₇Sc₀.₃₃N (0001), 8 cation planes thick, at the polar bulk's lattice, between Pt(111) electrodes, with 1/3 F added for each outermost cation at the top face", "model": "It's a periodic stack at 0 K, which starts as one domain with abrupt, coherent interfaces, though the search may move their outermost anions. One slab of the electrode joins the film's top to the next image's bottom, which shorts the capacitor. The cell's area is 27.6 Å², each plane has 3 of the film's cations, and the electrodes are strained onto it. The alloy is one ordered arrangement, with the same composition in every layer, and its rarer cations in zigzag chains of neighbours across the film, so its gap can differ from a random alloy's. Unless a change is named, the film starts stoichiometric, in whole bilayers. Polarisation is counted from the flat, layered form's, so it points to the metal-polar face.", "method": "Plane-wave PAW DFT in VASP 6.6.1 at 520 eV, with 6 irreducible k-points, Gaussian smearing of 0.15 eV and no spin. For each face the learned potential PET-MAD proposed structures, from a basin-hopping search of the registry and the outermost atoms' places, at one orientation of the electrode. Where it found several low ones, they were ranked by three DFT steps each, in a film of 6 cation planes whose middle was held as in the bulk. The whole stack's atoms and its third cell vector were then relaxed in r²SCAN+rVV10, with PET-MAD proposing the steps. Every other method is a single point on that structure. A barrier is the distance from the Fermi level to the film's band edge, extrapolated to its outermost cations along the straight line of the electrostatic potential at its middle's atoms, whose slope is the field. In a polar (001) fluorite that line is fitted with a tail from each face, which falls to 31% a plane, so its field is the one that the middle would have without the faces' distortions. r²SCAN+rVV10's edges are those of a crystal that repeats the film's middle, on a Γ-centred mesh and without spin–orbit coupling. Each other method's edges are those, moved by its difference from r²SCAN+rVV10 in the bulk. r²SCAN+rVV10, PBEsol, LDA and RPBE, whose gaps are too small, are each self-consistent in the whole stack, as is TASK, whose gap is wider. The values with HSE06's edges keep r²SCAN+rVV10's potential and Fermi level in the stack. The polarisation is the Berry phase of the crystal that repeats the middle, and the displacement field adds the electrons' response to the film's field, by PBEsol's optical permittivity. A layer's offset is null where it lacks a fifth or more of the bulk's anions. A contact is a pair within 1.2 times the sum of its covalent radii, and isn't a bond where anions lie between two metals.", "known_errors": "These ideal interfaces miss our marks against measured ones, which are rough, oxidised and full of defects. Our 52 barriers with HSE06's edges are a mean of 0.6 eV (28%) off, counting three that we couldn't calculate as wholly wrong, and their changes between electrodes 0.47 eV (94%), with 71% of signs right. In GaN the Fermi level always came out too near the valence band, by up to 1.2 eV. In our own tests, HSE06 in the whole stack differed from its edges alone by a mean of 0.15 eV, and by up to 0.7 (25%). An electrode twice as thick moved two stacks' barriers by up to 0.07 eV (3%), and Quantum ESPRESSO matched VASP's PBEsol barriers to a mean of 0.01 eV (under 1%). The barriers' changes on switching also miss our mark. Eight are a mean of 0.7 eV (130%) from measured ones, which is worse than guessing no change. SrRuO₃'s screening length on BaTiO₃ is 2.1 and 3.4 times two measured ones. An electrode twice as thick moved two stacks' changes by 0.05 eV (14 and 10%). The four built-in voltages that we checked against measurements were a mean of 1.3 V (about 190%) off, and two had the wrong sign. These energies have no measured values to be checked against. Faces of nearly the same energy can have very different barriers, and the search can miss a lower one. Between HfO₂, Hf₀.₅Zr₀.₅O₂ and ZrO₂ on one electrode, beyond the usual shift between those films, 30% of the barriers differed by over 0.25 eV (14% of their mean), and the worst by 2.5 eV, which can reverse the change on switching. So such a difference may come from the face that was found, and not from the film or electrode.", "numerical_checks": {"polarised_upwards": "The relaxation took 4 DFT points, and left a largest force of 0.019 eV/Å. A single point with spin kept some moments, but changed the energy by under 0.005 eV a cell, which is too little to tell whether the stack is magnetic. A finer k-mesh moves PBEsol's barriers by up to 0.005 eV (0.2% of its gap), and the voltage across the film from -0.716 to -0.718 V (by 0%).", "polarised_downwards": "The relaxation took 3 DFT points, and left a largest force of 0.021 eV/Å. A single point with spin ended with moments of up to 0.29 µB, on Pt, and an energy 0.020 eV a cell lower. A finer k-mesh moves PBEsol's barriers by up to 0.008 eV (0.3% of its gap), and the voltage across the film from -0.113 to -0.112 V (by 1%). Spin moves r²SCAN+rVV10's barriers by up to 0.006 eV (0.2% of its gap), and the voltage across the film from -0.136 to -0.142 V (by 5%)."}, "doubts": ["Some of these results are doubtful; see the notes after them."], "the_film's_bulk": {"lattice": "stress-free", "atoms_in_its_cell": 12, "that_cell's_r²SCAN+rVV10_edges_A": [5.636, 5.657, 4.96], "angles_deg": [90.0, 90.0, 119.9], "gaps_eV": {"r²SCAN+rVV10": 3.28, "PBEsol": 2.8, "LDA": 2.75, "RPBE": 2.94, "TASK": 3.93, "HSE06": 4.2}, "the_polar_phase's_r²SCAN+rVV10_polarisation_across_the_film_uC_per_cm2": 106.3, "its_PBEsol_optical_permittivity": 5.7}, "the_electrodes": {"crystal": "fcc Pt", "face": "Pt(111)", "r²SCAN+rVV10_bulk_a_b_c_A": [3.935, 3.935, 3.935], "principal_strains_to_fit_the_film_percent": [1.8, 1.3], "atomic_planes": 5, "atoms_in_its_first_plane": {"Pt": 4}}, "on_switching": {"about": "Each polarity has its own lowest interfaces, so these include any change in their bonding or registry, which a real electrode may not follow. The effective screening length is ε₀ times the barrier's change over the displacement field's, and is negative where that bonding outweighs the imperfect screening.", "the_bottom_electrode": {"electron_barrier_with_the_polarisation_pointing_away_less_towards_it_eV": {"r²SCAN+rVV10": -0.46, "PBEsol": -0.43, "LDA": -0.41, "RPBE": -0.43, "TASK": -0.48, "the_methods_agree_in_sign": "yes", "PBEsol_on_a_finer_k-mesh": -0.43, "r²SCAN+rVV10_with_spin": -0.46}, "r²SCAN+rVV10_effective_screening_length_A": -0.02}, "the_top_electrode": {"electron_barrier_with_the_polarisation_pointing_away_less_towards_it_eV": {"r²SCAN+rVV10": 1.13, "PBEsol": 1.03, "LDA": 1.05, "RPBE": 1.06, "TASK": 1.28, "the_methods_agree_in_sign": "yes", "PBEsol_on_a_finer_k-mesh": 1.03, "r²SCAN+rVV10_with_spin": 1.13}, "r²SCAN+rVV10_effective_screening_length_A": 0.049}, "built-in_voltage_as_the_top's_electron_barrier_less_the_bottom's_interpolated_to_no_displacement_field_V": {"r²SCAN+rVV10": -0.49, "PBEsol": -0.43, "LDA": -0.43, "RPBE": -0.44, "TASK": -0.54, "the_methods_agree_in_sign": "yes"}, "mean_of_the_two_electron_barriers_upwards_less_downwards_eV": {"r²SCAN+rVV10": -0.79, "PBEsol": -0.73, "LDA": -0.73, "RPBE": -0.74, "TASK": -0.88, "the_methods_agree_in_sign": "yes"}, "energy_polarised_upwards_less_downwards_J_per_m2": {"r²SCAN+rVV10": -0.17, "PBEsol": -0.24, "LDA": -0.32, "RPBE": 0.09, "the_methods_agree_in_sign": "no", "PBEsol_on_a_finer_k-mesh": -0.25, "r²SCAN+rVV10_with_spin": -0.16}, "r²SCAN+rVV10_voltage_on_the_top_electrode_that_would_make_both_equally_stable_to_first_order_V": 0.08}, "what_the_change_does": {"about": "These are against the same capacitor with no change. The changed face was searched afresh, so they include any change in its reconstruction or registry, which can outweigh a small change's own effect. The F comes from F₂ at 0 K, with no zero-point energy or correction of the molecule's binding.", "without_the_change": "It stays polar, with 102% of the bulk's polarisation across its middle.", "polarised_upwards": {"outcome": "It stays polar, with 95% of the bulk's polarisation across its middle.", "shift_of_the_top's_electron_barrier_eV": {"r²SCAN+rVV10": -1.29, "PBEsol": -1.17, "LDA": -1.16, "RPBE": -1.19, "TASK": -1.42, "the_methods_agree_in_sign": "yes"}, "energy_of_the_change_eV_for_each_atom_added": {"r²SCAN+rVV10": -2.75, "PBEsol": -2.63, "LDA": -3.08, "RPBE": -1.85, "the_methods_agree_in_sign": "yes", "PBEsol_on_a_finer_k-mesh": -2.63, "r²SCAN+rVV10_with_spin": -2.74}}, "polarised_downwards": {"outcome": "It stays polar, with 101% of the bulk's polarisation across its middle.", "shift_of_the_top's_electron_barrier_eV": {"r²SCAN+rVV10": 0.2, "PBEsol": 0.2, "LDA": 0.19, "RPBE": 0.19, "TASK": 0.23, "the_methods_agree_in_sign": "yes"}, "energy_of_the_change_eV_for_each_atom_added": {"r²SCAN+rVV10": -2.45, "PBEsol": -2.21, "LDA": -2.52, "RPBE": -2.0, "the_methods_agree_in_sign": "yes", "PBEsol_on_a_finer_k-mesh": -2.2, "r²SCAN+rVV10_with_spin": -2.46}}}, "polarised_upwards": {"outcome": "It stays polar, with 95% of the bulk's polarisation across its middle.", "between_the_outermost_cation_planes_A": 17.64, "barriers_at_the_bottom_and_top_eV": {"HSE06's edges on r²SCAN+rVV10's line-up": {"for_electrons": [2.08, 1.27], "for_holes": [1.91, 2.72]}, "r²SCAN+rVV10": {"for_electrons": [1.74, 0.93], "for_holes": [1.34, 2.15]}, "PBEsol": {"for_electrons": [1.43, 0.71], "for_holes": [1.16, 1.88]}, "LDA": {"for_electrons": [1.4, 0.66], "for_holes": [1.14, 1.88]}, "RPBE": {"for_electrons": [1.53, 0.8], "for_holes": [1.2, 1.94]}, "TASK": {"for_electrons": [2.22, 1.3], "for_holes": [1.5, 2.42]}, "PBEsol_on_a_finer_k-mesh": {"for_electrons": [1.43, 0.71], "for_holes": [1.16, 1.88]}}, "upward_field_in_the_film_MV_per_cm": {"r²SCAN+rVV10": -4.6, "PBEsol": -4.1, "LDA": -4.2, "RPBE": -4.2, "TASK": -5.2}, "r²SCAN+rVV10_in_the_middle": {"upward_polarisation_of_its_structure_at_no_field_uC_per_cm2": 100.8, "upward_displacement_field_uC_per_cm2": 98.4, "strain_across_the_film_percent": -0.4}, "r²SCAN+rVV10_cation_planes_from_the_bottom": {"height_A": [0.0, 2.49, 4.96, 7.42, 9.9, 12.37, 14.81, 17.64], "cations'_offset_above_their_layer's_anions_A": [0.41, 0.48, 0.47, 0.47, 0.48, 0.47, 0.47, 0.19], "that_offset_in_the_bulk_A": [0.5, 0.5, 0.5, 0.5, 0.5, 0.5, 0.5, 0.5], "states_at_the_Fermi_level_per_eV_and_cation": [0.02, 0.0037, 0.00038, 8.2e-05, 4e-05, 0.0003, 0.0015, 0.032], "cations'_mean_Bader_charge_e": [2.23, 2.23, 2.23, 2.23, 2.23, 2.23, 2.24, 2.19]}, "r²SCAN+rVV10_interfaces": {"bottom": {"outermost_cations_to_the_electrode's_first_plane_A": 2.56, "that_plane's_buckling_A": 0.4, "outermost_non-metals'_heights_beyond_those_cations_A": {"N": [0.26, 0.48, 0.49]}, "contacts_from_the_film_to_the_electrode": [{"pair": "N–Pt", "per_nm2": 10.9, "shortest_and_mean_A": [2.09, 2.13]}, {"pair": "Sc–Pt", "per_nm2": 14.5, "shortest_and_mean_A": [2.64, 3.3]}, {"pair": "Al–Pt", "per_nm2": 21.7, "shortest_and_mean_A": [3.0, 3.04]}], "Bader_charge_of_the_electrode's_nearer_half_e_per_nm2": 0.45, "outermost_non-metals'_mean_Bader_charges_e": {"N": -1.84}, "search": "PET-MAD relaxed 192 structures, and DFT tried 4. In J/m² over the chosen one they had 0.00, 0.01, 0.24, 0.23 in r²SCAN+rVV10, roughly, and 0.00, 0.07, 0.19, 0.21 on PET-MAD."}, "top": {"outermost_cations_to_the_electrode's_first_plane_A": 2.26, "that_plane's_buckling_A": 0.44, "outermost_non-metals'_heights_beyond_those_cations_A": {"F": [-1.0], "N": [-0.85, -0.8, 1.07]}, "contacts_from_the_film_to_the_electrode": [{"pair": "N–Pt", "per_nm2": 10.9, "shortest_and_mean_A": [2.07, 2.08]}, {"pair": "Al–Pt", "per_nm2": 10.9, "shortest_and_mean_A": [2.48, 2.5]}, {"pair": "Sc–Pt", "per_nm2": 14.5, "shortest_and_mean_A": [2.68, 3.03]}], "the_film_is_reconstructed_here": "Its last bilayer has flipped over, with N outside its cations.", "Bader_charge_of_the_electrode's_nearer_half_e_per_nm2": -4.81, "outermost_non-metals'_mean_Bader_charges_e": {"F": -0.89, "N": -1.92}, "search": "PET-MAD relaxed 192 structures, and DFT tried 4. In J/m² over the chosen one they had 0.00, 0.11, 0.07, 0.15 in r²SCAN+rVV10, roughly, and 0.00, 0.08, 0.08, 0.16 on PET-MAD."}}, "r²SCAN+rVV10_structure": {"formula": "N24Sc8Al16F1Pt20", "cell_A": [[5.636, 0.0, 0.0], [-2.818, 4.905, 0.0], [-0.021, 0.73, 31.558]], "atoms_x_y_z_A": "Pt 4.15 0.83 -4.87; Pt 2.84 3.25 -4.85; Pt 1.40 0.91 -4.80; Pt -0.03 3.32 -4.79; Pt 5.57 0.00 -2.81; Pt 4.28 2.34 -2.52; Pt 1.46 2.57 -2.49; Pt -0.23 4.90 -2.41; N 4.56 1.86 -0.49; N 1.74 3.08 -0.48; N 2.09 0.02 -0.26; Sc 5.57 0.02 -0.17; Al 0.00 3.25 0.08; Al 2.82 1.69 0.08; N 0.08 3.13 1.97; N 2.90 1.80 1.97; N 5.48 0.02 2.11; Sc 1.93 0.02 2.42; Al -0.96 1.69 2.53; Al 1.86 3.25 2.53; N -1.03 1.80 4.42; N 1.79 3.15 4.42; N 2.02 0.02 4.62; Sc 5.57 0.02 4.89; Al 0.01 3.24 4.99; Al 2.83 1.70 4.99; N 0.09 3.14 6.88; N 2.90 1.80 6.88; N 5.49 0.02 7.08; Sc 1.94 0.02 7.35; Al -0.95 1.70 7.46; Al 1.87 3.25 7.46; N -1.03 1.79 9.34; N 1.79 3.15 9.34; N 2.01 0.02 9.56; Sc 5.56 0.02 9.85; Al 0.01 3.23 9.92; Al 2.83 1.71 9.92; N 0.10 3.12 11.79; N 2.91 1.82 11.80; N 5.49 0.02 12.11; Sc 1.99 0.01 12.26; Al -0.97 1.73 12.42; Al 1.85 3.21 12.42; N 4.58 1.82 14.31; N 1.76 3.13 14.31; N 2.05 0.01 14.41; Sc 5.60 0.02 14.55; Al 2.80 1.69 14.92; Al -0.01 3.25 14.95; F 0.02 0.35 16.64; N 2.84 1.79 16.79; N 0.03 3.10 16.84; Al 4.57 1.71 17.50; Sc -0.74 4.88 17.65; Al 1.66 2.89 17.78; N 4.10 0.01 18.72; Pt 2.91 4.04 19.66; Pt 1.35 1.64 19.91; Pt 4.23 1.68 19.97; Pt -0.03 4.08 20.10; Pt -1.42 3.23 22.18; Pt -0.01 0.76 22.24; Pt 1.43 3.24 22.28; Pt 2.79 0.81 22.29; Pt -1.45 4.86 24.49; Pt 2.79 2.40 24.49; Pt -0.04 2.41 24.50; Pt 1.37 4.84 24.51"}}, "polarised_downwards": {"outcome": "It stays polar, with 101% of the bulk's polarisation across its middle.", "between_the_outermost_cation_planes_A": 17.46, "barriers_at_the_bottom_and_top_eV": {"HSE06's edges on r²SCAN+rVV10's line-up": {"for_electrons": [2.54, 2.4], "for_holes": [1.72, 1.86]}, "r²SCAN+rVV10": {"for_electrons": [2.2, 2.07], "for_holes": [1.15, 1.29]}, "PBEsol": {"for_electrons": [1.86, 1.75], "for_holes": [1.0, 1.11]}, "LDA": {"for_electrons": [1.81, 1.71], "for_holes": [1.0, 1.1]}, "RPBE": {"for_electrons": [1.97, 1.85], "for_holes": [1.04, 1.16]}, "TASK": {"for_electrons": [2.7, 2.58], "for_holes": [1.29, 1.41]}, "PBEsol_on_a_finer_k-mesh": {"for_electrons": [1.85, 1.74], "for_holes": [1.01, 1.12]}, "r²SCAN+rVV10_with_spin": {"for_electrons": [2.2, 2.06], "for_holes": [1.15, 1.29]}}, "upward_field_in_the_film_MV_per_cm": {"r²SCAN+rVV10": -0.8, "PBEsol": -0.6, "LDA": -0.6, "RPBE": -0.6, "TASK": -0.7}, "r²SCAN+rVV10_in_the_middle": {"upward_polarisation_of_its_structure_at_no_field_uC_per_cm2": -107.5, "upward_displacement_field_uC_per_cm2": -107.9, "strain_across_the_film_percent": 0.0}, "r²SCAN+rVV10_cation_planes_from_the_bottom": {"height_A": [0.0, 2.54, 5.02, 7.5, 9.97, 12.46, 14.96, 17.46], "cations'_offset_above_their_layer's_anions_A": [-0.56, -0.51, -0.51, -0.51, -0.51, -0.52, -0.52, -0.94], "that_offset_in_the_bulk_A": [-0.5, -0.5, -0.5, -0.5, -0.5, -0.5, -0.5, -0.5], "states_at_the_Fermi_level_per_eV_and_cation": [0.019, 0.013, 0.00075, 0.00034, 9.5e-05, 0.00026, 0.003, 0.019], "cations'_mean_Bader_charge_e": [2.18, 2.23, 2.23, 2.23, 2.23, 2.22, 2.23, 2.24]}, "r²SCAN+rVV10_interfaces": {"bottom": {"outermost_cations_to_the_electrode's_first_plane_A": 2.4, "that_plane's_buckling_A": 0.12, "outermost_non-metals'_heights_beyond_those_cations_A": {"N": [-0.62, -0.62, -0.44]}, "contacts_from_the_film_to_the_electrode": [{"pair": "Al–Pt", "per_nm2": 10.9, "shortest_and_mean_A": [2.53, 2.71]}, {"pair": "Sc–Pt", "per_nm2": 14.5, "shortest_and_mean_A": [2.69, 3.14]}], "Bader_charge_of_the_electrode's_nearer_half_e_per_nm2": -5.24, "outermost_non-metals'_mean_Bader_charges_e": {"N": -2.18}, "search": "PET-MAD relaxed 192 structures, and DFT tried 4. In J/m² over the chosen one they had 0.00, 0.02, 0.01, 0.26 in r²SCAN+rVV10, roughly, and 0.00, 0.01, 0.03, 0.30 on PET-MAD."}, "top": {"outermost_cations_to_the_electrode's_first_plane_A": 3.04, "that_plane's_buckling_A": 0.3, "outermost_non-metals'_heights_beyond_those_cations_A": {"F": [0.11], "N": [0.04, 0.66, 2.13]}, "contacts_from_the_film_to_the_electrode": [{"pair": "N–Pt", "per_nm2": 14.5, "shortest_and_mean_A": [1.94, 2.03]}, {"pair": "Sc–Pt", "per_nm2": 10.9, "shortest_and_mean_A": [3.05, 3.32]}], "this_face_has_reacted": "The electrode took 1 of the film's N in each cell, against 3 of its cations in a plane.", "Bader_charge_of_the_electrode's_nearer_half_e_per_nm2": 1.77, "outermost_non-metals'_mean_Bader_charges_e": {"F": -0.94, "N": -1.63}, "search": "PET-MAD relaxed 192 structures, and DFT tried 4. In J/m² over the chosen one they had 0.00, 0.08, 0.02, 0.02 in r²SCAN+rVV10, roughly, and 0.00, 0.01, 0.03, 0.03 on PET-MAD."}}, "r²SCAN+rVV10_structure": {"formula": "N24Sc8Al16F1Pt20", "cell_A": [[5.636, 0.0, 0.0], [-2.818, 4.905, 0.0], [-0.684, 1.926, 31.969]], "atoms_x_y_z_A": "Pt -1.62 4.05 -6.96; Pt 1.20 4.03 -6.94; Pt -0.23 1.58 -6.93; Pt 2.61 1.58 -6.92; Pt 1.18 0.77 -4.73; Pt -0.22 3.21 -4.72; Pt 2.61 3.23 -4.69; Pt 4.02 0.76 -4.66; Pt -0.25 4.83 -2.47; Pt 1.17 2.37 -2.41; Pt 4.00 2.41 -2.38; Pt 2.60 4.84 -2.36; Sc 0.81 4.90 -0.01; Al 3.70 3.23 0.00; Al 0.88 1.67 0.00; N -2.73 4.90 0.44; N 2.67 1.77 0.62; N -0.15 3.13 0.62; Al 2.74 1.67 2.50; Al -0.08 3.23 2.50; Sc 2.80 4.90 2.60; N 0.72 4.90 2.94; N 3.77 3.12 3.10; N 0.96 1.78 3.10; Al 3.70 3.22 4.98; Al 0.88 1.67 4.98; Sc 0.80 4.90 5.09; N -2.74 4.90 5.40; N 2.66 1.78 5.58; N -0.16 3.11 5.59; Al 2.74 1.68 7.46; Al -0.08 3.21 7.46; Sc 2.82 4.90 7.57; N 0.72 4.90 7.86; N 3.78 3.11 8.07; N 0.96 1.78 8.07; Al 3.70 3.21 9.95; Al 0.89 1.68 9.95; Sc 0.79 4.90 10.02; N -2.75 4.90 10.32; N 2.66 1.77 10.56; N -0.16 3.12 10.56; Al -0.08 3.23 12.44; Al 2.74 1.67 12.45; Sc 5.62 0.00 12.47; N 0.74 4.90 12.87; N 3.77 3.15 13.01; N 0.95 1.77 13.04; Al 3.70 3.25 14.88; Al 0.89 1.64 14.91; Sc 0.86 4.87 15.10; N -2.67 4.90 15.46; N 2.68 1.80 15.46; N -0.19 3.06 15.52; Al 2.89 1.65 17.29; Al -0.18 3.32 17.36; N 0.73 4.88 17.49; F 1.09 1.96 17.57; Sc 2.76 4.85 17.72; N 3.77 3.02 18.12; N 0.42 0.95 19.59; Pt 3.38 2.69 20.30; Pt 1.96 0.18 20.54; Pt 0.49 2.68 20.55; Pt 4.63 0.12 20.60; Pt 1.96 1.88 22.78; Pt 0.48 4.28 22.80; Pt -0.93 1.86 22.81; Pt -2.32 4.29 22.84"}}, "notes_on_the_results": {"doubts": ["With the film polarised downwards, the top face reacted in the search and isn't abrupt, as the electrode took 1 of the film's N in each cell, against 3 of its cations in a plane."]}, "run_times": ["r²SCAN+rVV10 relaxation of the film's bulk crystal in VASP (12 atoms): 1,844 s on 32 vCPUs (AMD EPYC).", "r²SCAN+rVV10, PBEsol, LDA, RPBE, TASK band edges of the film's bulk crystal in VASP (12 atoms): 82 s on 32 vCPUs (Intel Xeon).", "HSE06 band edges of the film's bulk crystal in VASP (12 atoms): 927 s on 32 vCPUs (AMD EPYC).", "r²SCAN+rVV10 Berry phases and PBEsol optical permittivity of the film's bulk crystal in VASP (12 atoms): 672 s on 32 vCPUs (AMD EPYC).", "r²SCAN+rVV10 relaxation of an electrode's bulk crystal in VASP (4 atoms): 309 s on 16 vCPUs (AMD EPYC).", "r²SCAN+rVV10 relaxation and single points of a molecule in VASP (2 atoms): 257 s on 16 vCPUs (AMD EPYC).", "search for an interface's structure with the learned potential PET-MAD, 4 runs (44 to 45 atoms): 231 to 280 s each on 32 vCPUs (AMD EPYC, Intel Xeon).", "first relaxation of a capacitor with the learned potential PET-MAD, 18 runs (56 to 69 atoms): 12 to 26 s each on 8 vCPUs (AMD EPYC, Intel Xeon).", "r²SCAN+rVV10 relaxation of a capacitor in VASP, with steps from PET-MAD, 18 runs (56 to 69 atoms): 574 to 1,033 s each on 32 vCPUs (AMD EPYC, Intel Xeon).", "r²SCAN+rVV10 single point of a capacitor in VASP, with Bader charges by critic2, 3 runs (68 to 69 atoms): 475 to 491 s each on 32 vCPUs (AMD EPYC).", "PBEsol, LDA, RPBE single points of a capacitor in VASP, 3 runs (68 to 69 atoms): 435 to 519 s each on 32 vCPUs (AMD EPYC, Intel Xeon).", "PBEsol single point of a capacitor in VASP, 3 runs (68 to 69 atoms): 389 to 540 s each on 32 vCPUs (AMD EPYC).", "r²SCAN+rVV10 single point of a capacitor with spin in VASP, 3 runs (68 to 69 atoms): 698 to 1,112 s each on 32 vCPUs (AMD EPYC).", "TASK single point of a capacitor in VASP, 3 runs (68 to 69 atoms): 369 to 461 s each on 32 vCPUs (AMD EPYC, Intel Xeon).", "r²SCAN+rVV10 band edges and Berry phase of a crystal that repeats the film's middle in VASP, 3 runs (12 atoms): 100 to 129 s each on 32 vCPUs (AMD EPYC, Intel Xeon)."]}